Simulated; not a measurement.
{"formula": "Ca3Ge4", "space_group": "P6_3/m", "property": "point defect", "of": {"defect": "Si on Ge's site", "site": ["Ge", "2d", "2/3", "1/3", 0.25]}, "method": {"name": "r²SCAN supercell at one k-point, searched from several starting structures in PBEsol, corrected for its size, and set against HSE06's band edges", "program": "VASP 6.6.1, with our DFT code for the band edges and the permittivity, and pydefect 0.10.1 for the correction"}, "notes": ["An electron that might trap itself beside it wasn't sought. Only the nearest neighbours are listed, so longer bonds may be left out."], "caution": "The crystal's structure or ground state is in some doubt; see the notes after the results.", "structure": {"cell": {"a": 8.711, "c": 15.166}, "sites": [["Ca", "2a", 0, 0, 0.25], ["Ca", "2b", 0, 0, 0], ["Ca", "2c", "1/3", "2/3", 0.25], ["Ca", "12i", 0.0914, 0.4252, 0.5997], ["Ge", "2d", "2/3", "1/3", 0.25], ["Ge", "4f", "1/3", "2/3", 0.0526], ["Ge", "6h", 0.3697, 0.0563, 0.25], ["Ge", "12i", 0.0897, 0.3462, 0.1049]], "relaxed_in": "r²SCAN", "starting_structure": "a calculated one from the Materials Project"}, "values": {"host_band_gap_eV": 0.7, "stable_charges": [0], "transition_levels": [], "formation_energy_with_fermi_level_at_valence_band_top_eV": {"0": -0.07}, "formation_energy_with_fermi_level_in_mid_gap_eV": -0.07, "growth_for_these_energies": {"favours_the_defect": "most", "chemical_potentials_from_elements_at_0_K_eV": {"Si": 0.0, "Ge": -0.17}, "in_equilibrium_with": ["the phases into which the crystal would decompose, in its place", "elemental Si", "solid CaGe from the Materials Project", "solid CaGe₂ from the Materials Project"]}}, "ground_state": {"method": "r²SCAN", "program": "our DFT code", "energy_above_hull_meV_per_atom": 13, "magnetic_order": "none"}, "notes_on_the_results": {"notes": ["Charges from +2 to −2 were calculated, in a supercell of 126 atoms whose images lie 15.1 Å apart. There, at one mean-value k-point, away from Γ, VASP relaxed 17 defect structures with PBEsol, and then, with r²SCAN, the best at each charge that the defect held. A relaxation stops, often at its first step in the second functional, once it is predicted to gain under 4 meV more in the first or 8 meV in the second, and that gain is counted. One that runs out of steps may have up to 50 meV left. The size correction (after Kumagai and Oba) uses a static permittivity of 26 to 30 by axis, from our DFT code's perturbation theory with r²SCAN. That functional gives this crystal a direct gap of only 0.53 eV, so the permittivity is a rough one, from a coarse k-mesh that avoids the points of high symmetry. Of three sites it is on the one that is lowest at a charge of 0, by 0.02 and 0.25 eV in PBEsol. Its other charges were started only there, and on another site its levels may differ. Of the four sites that Ge has, only three were calculated.", "Aligned by the mean electrostatic potential, HSE06's valence-band top lies 0.10 eV below r²SCAN's, and its conduction-band bottom 0.12 eV above r²SCAN's, whose gap is 0.48 eV with the supercell's settings. Unless it is said below, a deep level stays put while those edges move, so its depth changes by that edge's shift.", "The defect is neutral at every Fermi level, with no level in the gap.", "At a charge of 0, it has 3 Ge at 2.44 Å, where Ge had 3 Ge at 2.50 Å.", "These energies put the crystal 13 meV per atom above its competing phases of other formulas, which is within the functional's error, so it is taken as level with them, which narrows the chemical potentials' range or fixes them.", "When neutral it costs about nothing, so it mixes freely with the host.", "The remaining notes are on the crystal's structure and ground state.", "Learned potentials relaxed some other structures of this formula and put them higher, and DFT didn't calculate them, so one may still be lower.", "In r²SCAN, a gap as narrow as this crystal's is often half the real one, or less."], "on_the_method": {"known_error": "This sort of defect wasn't checked systematically, but donors' levels deeper than 0.1 eV were 0.4 eV from measured ones on average, and anion vacancies' 0.6 eV; formation energies were 0.5 eV off for Schottky and Frenkel pairs, nearly all in halides, and a like calculation of neutral oxygen vacancies was 0.8 eV off."}}, "run_times": {"this_property": ["Our DFT code, r²SCAN single point (42 atoms, 18 k-points): 36 s on 4 vCPUs (Intel Xeon).", "Our DFT code, HSE06 single point with band energies (42 atoms, 2×2×2 k-mesh, bands at 3 k-points): 6.2 min on 32 vCPUs (Intel Xeon).", "Our DFT code, r²SCAN single point with band energies (42 atoms, 32 k-points, bands at 4 k-points): 17 s on 16 vCPUs (AMD EPYC).", "Our DFT code, r²SCAN DFPT permittivity and Born charges with their ground state (42 atoms, 18 k-points): 22 min on 16 vCPUs (AMD EPYC).", "Our DFT code, r²SCAN DFPT Γ-point phonons with their ground state (42 atoms, 18 k-points): 5.1 h on 16 vCPUs (AMD EPYC).", "pydefect, finite-size charge corrections, 12 runs: 2 to 3 s each on 4 vCPUs, summing to 30 s.", "Its runs, timed or not, include those on the perfect crystal, and any on an element, but not those behind its hull of competing phases."]}}